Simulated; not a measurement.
{"title": "A matched pair for the selective deposition of HfO₂: HfCl₄, with MeSH as the inhibitor, on W(110) and on Si₃N₄", "precursor": "HfCl₄ [hafnium tetrachloride]", "inhibitor": "MeSH [methanethiol]", "co-reactant": "H₂O [water]", "series": ["Selective deposition: each precursor, after MeSH [methanethiol], on two surfaces. The first is bare W(110), and the second is amorphous Si₃N₄ with 4.3 NH₂ and 4.3 NH per nm²", "Selective deposition: HfCl₄ [hafnium tetrachloride], after each inhibitor, on two surfaces. The first is bare W(110), and the second is amorphous Si₃N₄ with 4.3 NH₂ and 4.3 NH per nm²"], "method": "Plane-wave PAW DFT, on periodic slabs. Learned potentials quenched any glass and proposed the poses and paths, and r²SCAN+rVV10 refined the lowest, so it gives the structures, bond lengths and charges. The other functionals' energies are single points on those structures, with hybrids only where the slab has a gap. A lower pose or path may exist, and only a few sorts of first reaction were searched. On a layer those were up to three sorts at what is left of the surface, and one attack on the inhibitor.", "known_errors": "Such calculations failed our test of whether they predict a measured selectivity. A kinetic rule, which we fixed beforehand, turned their energies into a call of growth on one surface, on the other, or with no selectivity. It was right for 22 of 50 published cases (44%), where always saying “no selectivity” is right for 25. Of the 25 selective cases it got 6 and had 3 backwards, and it called 9 of the other 25 selective. Where all the functionals agreed it was right for 19 of 38. On 24 further cases it got 11, as does that same guess. This tests the slabs, the energies and that rule together, and says nothing of any one energy's accuracy. The simpler comparisons of rates that are given here weren't tested themselves, and neither they nor the methods' agreement should be read as a forecast of whether or where a film grows. Each surface is one small, ideal patch, which is taken to stay as it is. A rate is that of the most reactive site that was found, however scarce, so a face with few such sites can seem as reactive as one with many. Steps, grain boundaries, dirt, later reactions, the precursor's decomposition in the gas and the growth of nuclei are left out, so a ratio of first steps' rates isn't a film's selectivity. This method's transition states missed our check against measurements: r²SCAN+rVV10 put 18 of 19, mostly of small molecules on silicon and metals, lower against the gas than experiments do, and was off by 0.38 eV on average (76% of their mean size, or 3.7 decades in a rate at 250 °C), and rev-vdW-DF2 by 0.30 eV (59%). A second check judged r²SCAN+rVV10's mean errors by pass marks that we fixed beforehand. Its measurements are mostly of small molecules, and its desorptions mostly of weakly bound ones, near 200 K. The 55 free-energy barriers to desorption from metals were 22% off, mostly too high, which passes, but is no better than guessing one value for all (rev-vdW-DF2 was 30% off, mostly too low, and misses). Without Au and Ag r²SCAN+rVV10's error is 32%, which would miss. The 31 on bare oxides and graphite were 18% off, which passes (rev-vdW-DF2 was 29% off, and misses). The 20 prefactors of desorption were 1.5 decades off, mostly too high, which only just passes, but is no better than guessing one value for all. The 16 free-energy barriers to a first reaction on metals were 26% off, mostly too low, which misses (rev-vdW-DF2 was 26% off, mostly too low, and misses). The 14 free-energy barriers to a layer's decomposition on metals were 51% off, mostly too high, which misses, and is no better than guessing one value for all (rev-vdW-DF2 was 50% off, and misses). The worst was four times too high, in a perfect layer that left its fragments no free site, and 3 more layers gave no value. The 10 chances that a precursor reacts at a collision were 4.2 decades off, too high in 8, which misses, and is no better than guessing one value for all (rev-vdW-DF2 was 4.0 decades off, too high in 8, and misses). About half of those references are our estimates from the dose that saturates a face, whereas the calculation is for its best site. The 12 chances that H₂ or CH₄ reacts at a collision with a metal were 1.6 decades off, too high in 12, which passes (rev-vdW-DF2 was 1.0 decades off, too high in 10, and passes). The 43 full layers' densities were 27% off, which misses. On metals the outcome was right for 42 of 43 molecules that react on heating, and 18 of 27 that leave whole, which misses. Another 5 of its slowest cases hadn't ended. No rate was checked for a precursor of Mo, Ru or Hf, on a native oxide, or for any precursor on a layer. The Si₃N₄ slab isn't in its lowest form. The values here count from the slab as it was prepared, unless they say otherwise.", "definitions": "Energies are electronic ones, in eV, with no zero-point term. A binding energy, a top and a reaction energy count from the surface and the molecule apart, and are negative where they lie lower. A reaction's top is its highest saddle, or what stands in for one, and its products may lie higher still. Its barrier is that top above the whole molecule's bound state, as it's given. No barrier was searched between that state and the gas or a path's start, so the desorption barrier is taken as the binding's size. A reaction's values are those of the site where its path was followed, and its product may lie lower at another. A table of the fastest reaction's rates takes each method's own fastest at each temperature. But on a layer each reaction's way in from the gas was followed too, and gives the top where it's the harder step. A layer's loss counts from the intact layer, with any co-reactant apart. It's that of one of the better-held molecules, so a weaker one may go sooner, and the last ones later. A method that has no value for it is given r²SCAN+rVV10's in the fates. Those and the uptakes are a freshly dosed layer's, before any co-reactant. A star marks what is bound to the surface, and ·H a molecule or ligand that has taken up a hydrogen.", "rates": {"about": "Rates are by transition-state theory, from each named method's energies on r²SCAN+rVV10's structures, with a value for each temperature. The spread is the range of the methods' logarithms. rev-vdW-DF2 and optB88-vdW are close kin, so their agreement shows little. Gases are ideal, with their translation, rigid rotation, symmetry number and spin. Calculated vibrations are r²SCAN+rVV10's harmonic ones, of the whole molecule and of the surface's light atoms that it engages. A small imaginary one counts as real, and any under 50 cm⁻¹ is raised to that. Vibrations from the clean face are r²SCAN+rVV10's harmonic ones for the same sort of state without the inhibitor, so they leave out any entropy that crowding takes. Estimated vibrations come from a rule of ours, which turns a gas's rigid motions into soft vibrations and is fitted to calculated ones, so their prefactors are only typical ones. On 919 calculated states, most of them outside that fit, it misses the free energy's thermal part by 12% on average (about 13-fold in a rate at 280 °C), and by far more with bulky ligands, so it's shifted to match a like calculated state where there is one. Every site is taken to cover 0.2 nm², to match the calculated one, to ignore its neighbours and to trap each molecule that strikes it while it's empty. Desorption follows from that by detailed balance. “At once” marks a constant over kT/h, about 10¹³ s⁻¹, where this theory fails and no spread is given. A reaction's rate is how fast an unreacted site is converted for good, if that were its only reaction. A product can fall back until its by-product leaves, or until a further step uses it up, which is assumed to take a second. Only the time that a site spends unreacted is counted, so a rate can exceed that step's. A reaction with no barrier, whose product lies below the bound molecule, is taken straight from the gas, with no wait as that molecule, so its rate is an upper limit. A layer's group that leaves as a molecule counts as lost only once it's in the gas. An H atom that splits off an arriving molecule on a metal is assumed not to return. The rate includes the wait for a molecule, so it can't exceed the collisions, and methods that all reach that limit may still differ on the barrier. Tunnelling, other conformers and a weakly bound molecule's free gliding are left out, so the spread isn't the whole error. These are single steps on an ideal face, and not rates of growth.", "celsius": [150, 250, 350], "pressures_Pa": {"precursor": 10, "inhibitor": 100, "co-reactant": 100}}, "surfaces": {"W(110)": {"is": "bare W(110)", "work_function_eV": {"r²SCAN+rVV10": 4.99}}, "Si₃N₄": {"is": "amorphous Si₃N₄ with 4.3 NH₂ and 4.3 NH per nm²", "note": "This is one patch of 1.2 nm² of one glass, whose sites differ from each other and from other patches'. Its top has tetrahedra that share an edge, which may be unusually reactive.", "slab's_band_edges_from_the_vacuum_eV": {"r²SCAN+rVV10": {"highest_filled": -4.53, "lowest_empty": -0.76}, "HSE06-D3(BJ)": {"highest_filled": -5.15, "lowest_empty": -0.75}}}}, "precursor_on_the_clean_surfaces": {"W(110)": {"cell": "1.13 nm², 64 atoms before the gas, 3×3 k-points and 510 eV", "whole_molecule": {"held_by": "4 bonds between its Hf and the face's W and 3 bonds between its Cl and the face's W", "shortest_distances_Å": {"its Hf to the face's W": 2.76, "its Cl to the face's W": 2.51}, "its_most_stretched_bond": "Hf–Cl, by 10%", "bader_charge_of_the_bound_molecule_e": -0.65, "binding_energy_eV": {"r²SCAN+rVV10": -3.09, "rev-vdW-DF2": -2.74, "optB88-vdW": -2.7, "spread": "0.39 eV (13%)"}, "vibrations": "calculated", "desorption": {"log10_prefactor_per_second_at_250_C": 17.4, "log10_rate_constant_per_second": {"r²SCAN+rVV10": [-18.1, -11.3, -6.7], "rev-vdW-DF2": [-14.0, -8.0, -3.9], "optB88-vdW": [-13.5, -7.6, -3.6], "spread": [4.6, 3.7, 3.1]}}}, "fastest_reaction_by_r²SCAN+rVV10_at_250_C": {"equation": "HfCl₄ → HfCl₃* + Cl*", "doubts": ["Some of these results are doubtful; see the notes after them."], "sort": "scission of its Hf–Cl bond", "lengths_at_its_top_Å": {"Hf–Cl, parting": 3.27}, "bader_charge_of_the_gas's_atoms_at_its_end_e": -1.16, "barrier_eV": {"r²SCAN+rVV10": 0.07, "rev-vdW-DF2": 0.12, "optB88-vdW": 0.26, "spread": "0.19 eV"}, "top_eV": {"r²SCAN+rVV10": -3.02, "rev-vdW-DF2": -2.62, "optB88-vdW": -2.44, "spread": "0.58 eV (19%)"}, "reaction_energy_eV": {"rev-vdW-DF2": -2.66, "optB88-vdW": -2.48}, "vibrations": "calculated", "log10_prefactor_per_second_at_250_C": 12.2, "notes_on_the_results": {"doubts": ["By r²SCAN+rVV10 at 250 °C its product mostly falls back, so its rate rests on the assumed further step, and would be higher if that is quicker, as when its parts move apart on the metal or one of them desorbs."]}}, "log10_rate_of_the_fastest_reaction_per_site_per_second": {"r²SCAN+rVV10": [-0.8, -0.7, -0.6], "rev-vdW-DF2": [-1.3, -1.1, -1.0], "optB88-vdW": [-3.1, -2.6, -2.2], "spread": [2.3, 1.9, 1.6]}}, "Si₃N₄": {"whole_molecule": {"held_by": "2 bonds between its Hf and the face's N and 1 hydrogen bond between its Cl and the face's H", "shortest_distances_Å": {"its Hf to the face's N": 2.32, "its Cl to the face's H": 2.37}, "its_most_stretched_bond": "Hf–Cl, by 7%", "bader_charge_of_the_bound_molecule_e": -0.2, "binding_energy_eV": {"r²SCAN+rVV10": -2.08, "rev-vdW-DF2": -1.84, "optB88-vdW": -2.03, "HSE06-D3(BJ)": -2.35, "ωB97M-V": -2.29, "spread": "0.51 eV (25%)"}, "vibrations": "calculated", "desorption": {"log10_prefactor_per_second_at_250_C": 17.7, "log10_rate_constant_per_second": {"r²SCAN+rVV10": [-5.6, -1.1, 1.9], "rev-vdW-DF2": [-2.8, 1.1, 3.8], "optB88-vdW": [-5.0, -0.7, 2.3], "HSE06-D3(BJ)": [-8.9, -3.8, -0.3], "ωB97M-V": [-8.2, -3.2, 0.1], "spread": [6.1, 4.9, 4.1]}}}, "fastest_reaction_by_r²SCAN+rVV10_at_250_C": {"equation": "N–H* + HfCl₄ → N–HfCl₃* + HCl", "sort": "exchange of its Cl with the face's N–H", "lengths_at_its_top_Å": {"N–H, parting": 1.52, "Hf–Cl, parting": 4.18, "Hf–N, forming": 2.13}, "barrier_eV": {"r²SCAN+rVV10": 0.79, "rev-vdW-DF2": 0.77, "optB88-vdW": 0.8, "HSE06-D3(BJ)": 0.85, "ωB97M-V": 0.97, "spread": "0.20 eV (25%)"}, "top_eV": {"r²SCAN+rVV10": -1.29, "rev-vdW-DF2": -1.07, "optB88-vdW": -1.22, "HSE06-D3(BJ)": -1.5, "ωB97M-V": -1.33, "spread": "0.43 eV (33%)"}, "reaction_energy_with_the_by_product_in_the_gas_eV": {"r²SCAN+rVV10": -0.81, "rev-vdW-DF2": -0.64, "optB88-vdW": -0.76, "HSE06-D3(BJ)": -1.02, "ωB97M-V": -0.99, "spread": "0.38 eV (47%)"}, "desorption_barrier_of_the_by_product_eV": {"r²SCAN+rVV10": 0.48, "rev-vdW-DF2": 0.44, "optB88-vdW": 0.48, "HSE06-D3(BJ)": 0.49, "ωB97M-V": 0.37, "spread": "0.12 eV (25%)"}, "vibrations": "calculated", "log10_prefactor_per_second_at_250_C": 12.0}, "log10_rate_of_the_fastest_reaction_per_site_per_second": {"r²SCAN+rVV10": [2.4, 4.0, 4.1], "rev-vdW-DF2": [3.1, 4.1, 4.1], "optB88-vdW": [2.3, 4.0, 4.1], "HSE06-D3(BJ)": [1.6, 3.9, 4.1], "ωB97M-V": [1.7, 3.7, 4.0], "spread": [1.5, 0.4, 0.1]}}}, "inhibitor_on_the_clean_surfaces": {"W(110)": {"cell": "1.13 nm², 64 atoms before the gas, 3×3 k-points and 510 eV", "whole_molecule": {"held_by": "2 bonds between its S and the face's W", "shortest_distances_Å": {"its S to the face's W": 2.42}, "bader_charge_of_the_bound_molecule_e": -0.2, "binding_energy_eV": {"r²SCAN+rVV10": -1.9, "rev-vdW-DF2": -1.64, "optB88-vdW": -1.55, "spread": "0.35 eV (18%)"}, "vibrations": "calculated", "desorption": {"log10_prefactor_per_second_at_250_C": 17.4, "log10_rate_constant_per_second": {"r²SCAN+rVV10": [-4.1, 0.1, 2.8], "rev-vdW-DF2": [-1.0, 2.6, 4.9], "optB88-vdW": [0.1, 3.4, 5.6], "spread": [4.2, 3.3, 2.8]}}}, "fastest_reaction_by_r²SCAN+rVV10_at_250_C": {"equation": "MeSH → SMe* + H*, by S–H scission", "doubts": ["Some of these results are doubtful; see the notes after them."], "sort": "scission of its S–H bond", "bader_charge_of_the_gas's_atoms_at_its_end_e": -1.07, "vibrations": "calculated", "notes_on_the_results": {"doubts": ["No barrier was found on the path to its product, so its rate is an upper limit."]}}, "log10_rate_of_the_fastest_reaction_per_site_per_second": {"r²SCAN+rVV10": [5.6, 5.5, 5.5], "rev-vdW-DF2": [5.6, 5.5, 5.5], "optB88-vdW": [5.6, 5.5, 5.5], "spread": [0.0, 0.0, 0.0]}, "other_reactions": [{"equation": "MeSH → CH₃S* + H*, by C–H scission"}]}, "Si₃N₄": {"whole_molecule": {"held_by": "1 hydrogen bond between its H and the face's N and 1 hydrogen bond between its S and the face's H", "shortest_distances_Å": {"its H to the face's N": 1.98, "its S to the face's H": 2.46}, "bader_charge_of_the_bound_molecule_e": -0.04, "binding_energy_eV": {"r²SCAN+rVV10": -0.61, "rev-vdW-DF2": -0.58, "optB88-vdW": -0.67, "HSE06-D3(BJ)": -0.7}, "vibrations": "calculated", "desorption": {"log10_prefactor_per_second_at_250_C": 16.0, "log10_rate_constant_per_second": {"r²SCAN+rVV10": [9.8, 11.0, 11.8], "rev-vdW-DF2": [10.3, 11.4, 12.1], "optB88-vdW": [9.2, 10.5, 11.3], "HSE06-D3(BJ)": [8.8, 10.2, 11.1], "ωB97M-V": [10.3, 11.4, 12.1], "spread": [1.5, 1.2, 1.0]}}}, "fastest_reaction_by_r²SCAN+rVV10_at_250_C": {"equation": "NH₂* + MeSH → SMe* + NH₃", "sort": "condensation of its S–H with the face's N–H group", "lengths_at_its_top_Å": {"S–H, parting": 2.28, "H–N, forming": 1.03, "Si–S, forming": 2.82}, "barrier_eV": {"r²SCAN+rVV10": 1.12, "rev-vdW-DF2": 1.03, "optB88-vdW": 1.09, "HSE06-D3(BJ)": 1.1, "ωB97M-V": 1.14, "spread": "0.11 eV (10%)"}, "top_eV": {"r²SCAN+rVV10": 0.5, "rev-vdW-DF2": 0.45, "optB88-vdW": 0.42, "HSE06-D3(BJ)": 0.39, "ωB97M-V": 0.56, "spread": "0.17 eV (34%)"}, "desorption_barrier_of_the_by_product_eV": {"r²SCAN+rVV10": 0.56, "rev-vdW-DF2": 0.53, "optB88-vdW": 0.58, "HSE06-D3(BJ)": 0.58}, "vibrations": "calculated", "log10_prefactor_per_second_at_250_C": 11.8}, "log10_rate_of_the_fastest_reaction_per_site_per_second": {"r²SCAN+rVV10": [-5.3, -5.1, -4.1], "rev-vdW-DF2": [-5.9, -4.6, -3.7], "optB88-vdW": [-4.9, -4.3, -3.4], "HSE06-D3(BJ)": [-4.9, -4.1, -3.2], "ωB97M-V": [-6.2, -5.7, -4.6], "spread": [1.3, 1.6, 1.4]}, "other_reactions": [{"equation": "MeSH → SMe* + H*, by S–H scission, opening one of the face's Si–N bonds", "notes_on_the_results": {"doubts": ["At 250 °C its product mostly falls back."]}}]}}, "inhibitor_layers": {"W(110)": {"form": "a layer of CH₃S from MeSH, held by S–W bonds (MeSH → CH₃S* + ½ H₂)", "doubts": ["Some of these results are doubtful; see the notes after them."], "molecules_in_the_cell": 12, "molecules_per_nm2": 8.1, "height_Å": 4.1, "bonds_to_the_face": {"S–W": {"for_each_molecule": 2.9, "mean_Å": 2.52}}, "share_of_the_face_hidden_from_above": 0.99, "widest_opening_from_above_Å": 0.6, "widest_opening_with_one_missing_Å": 1.8, "energy_of_adding_the_first_eV": {"r²SCAN+rVV10": -2.57, "rev-vdW-DF2": -2.37, "optB88-vdW": -2.31, "spread": "0.26 eV (10%)"}, "loss_by_heat": {"equation": "CH₃S* → CH₃* + S*", "doubts": ["Some of these results are doubtful; see the notes after them."], "top_eV": {"rev-vdW-DF2": 0.83, "optB88-vdW": 0.92}, "reaction_energy_eV": {"r²SCAN+rVV10": 0.14, "rev-vdW-DF2": 0.19, "optB88-vdW": 0.24, "spread": "0.10 eV (71%)"}, "vibrations": "calculated and estimated", "log10_rate_of_crossing_its_top_per_molecule_per_second": {"r²SCAN+rVV10": [3.7, 5.5, 6.7], "rev-vdW-DF2": [3.7, 5.5, 6.7], "optB88-vdW": [2.6, 4.6, 5.9], "spread": [1.1, 0.9, 0.8]}, "notes_on_the_results": {"doubts": ["By r²SCAN+rVV10 at 250 °C its product mostly falls back, so its rate of crossing is an upper limit on its decomposing by this path.", "A stretch of its way has no located saddle, and a higher one may lie there.", "In CH₃S* → CH₃* + S* nothing was followed to the gas. Its products lie where the path ended, which may be far above their lowest places. So the molecule may decompose nearly as fast as it crosses that top."]}}, "loss_by_H₂O": {"equation": "CH₃S* + H₂O → MeSH + OH*", "doubts": ["Some of these results are doubtful; see the notes after them."], "top_eV": {"r²SCAN+rVV10": 1.18, "rev-vdW-DF2": 1.27, "optB88-vdW": 1.28, "spread": "0.10 eV (8%)"}, "reaction_energy_with_the_by_product_in_the_gas_eV": {"r²SCAN+rVV10": 0.71, "rev-vdW-DF2": 0.74, "optB88-vdW": 0.68, "spread": "0.06 eV (8%)"}, "the_same_with_the_product_settled_to_a_lower_form_which_the_rates_do_not_use_eV": {"r²SCAN+rVV10": 0.55, "rev-vdW-DF2": 0.55, "optB88-vdW": 0.5, "spread": "0.05 eV (9%)"}, "vibrations": "calculated", "log10_rate_per_molecule_per_second": {"r²SCAN+rVV10": [-11.9, -9.4, -7.6], "rev-vdW-DF2": [-13.0, -10.2, -8.3], "optB88-vdW": [-13.1, -10.3, -8.4], "spread": [1.2, 0.9, 0.8]}, "notes_on_the_results": {"doubts": ["A stretch of its way has no located saddle, and a higher one may lie there.", "The layer is crowded, in that its weakest molecule gains 1.6 eV less than a lone one in r²SCAN+rVV10. Any one molecule's loss can relieve that, so a fast loss may only thin the layer."]}}, "notes_on_the_results": {"doubts": ["The program warned of the cell with 10 molecules (density in vacuum).", "The program warned of the cell with 11 molecules (density in vacuum).", "The program warned of the cell with 12 molecules (density in vacuum).", "The program warned of the cell with 13 molecules (density in vacuum).", "The program warned of the layer with a hole (density in vacuum)."]}}, "Si₃N₄": {"form": "a layer of CH₃S from MeSH, held by S–Si bonds, in place of some of the face's NH₂ (MeSH + NH₂* → CH₃S* + NH₃)", "molecules_in_the_cell": 4, "molecules_per_nm2": 3.4, "height_Å": 2.1, "bonds_to_the_face": {"S–Si": {"for_each_molecule": 1.0, "mean_Å": 2.16}}, "share_of_the_face_hidden_from_above": 0.61, "widest_opening_from_above_Å": 3.7, "widest_opening_with_one_missing_Å": 5.1, "face's_protons_left_in_the_cell": {"N–H": 7}, "energy_of_adding_the_first_eV": {"r²SCAN+rVV10": -0.2, "rev-vdW-DF2": -0.24, "optB88-vdW": -0.26, "HSE06-D3(BJ)": -0.36, "ωB97M-V": -0.22, "spread": "0.16 eV (80%)"}, "notes_on_the_results": {"doubts": ["By r²SCAN+rVV10 this form wouldn't be taken up in 100 s at 100 Pa and then stay for a second, between 100 and 300 °C, so the layer may not form."]}}}, "precursor_on_a_full_layer": {"W(110)": {"note": "These take the layer as given, though r²SCAN+rVV10 doesn't show it to stay at 150 or 250 or 350 °C.", "cell": "1.48 nm², with 144 atoms in the slab and its layer, 2×2 k-points and a cutoff of 510 eV", "whole_molecule": {"held_by": "no bond or hydrogen bond, going by distances", "shortest_distances_Å": {"its Hf to an inhibitor's C": 3.6}, "height_of_its_Hf_above_the_undisturbed_layer's_highest_heavy_atom_Å": 3.5, "bader_charge_of_the_bound_molecule_e": -0.08, "binding_energy_eV": {"r²SCAN+rVV10": -0.46, "rev-vdW-DF2": -0.39, "optB88-vdW": -0.56, "spread": "0.17 eV (37%)"}, "vibrations": "estimated", "desorption": {"log10_rate_constant_per_second": {"r²SCAN+rVV10": [12.3, "at once", "at once"], "rev-vdW-DF2": ["at once", "at once", "at once"], "optB88-vdW": [11.1, 12.2, 12.8]}}}, "fastest_reaction_by_r²SCAN+rVV10_at_250_C": {"equation": "HfCl₄ → HfCl₃* + Cl*, where the product has changes beyond this equation (1 of the inhibitors' C–S bonds parted and 1 Hf–C bond formed with an inhibitor's C)", "doubts": ["Some of these results are doubtful; see the notes after them."], "sort": "scission of its Hf–Cl bond", "lengths_at_its_top_Å": {"Hf–Cl, parting": 3.91}, "barrier_eV": "Its top lies below the bound state that is given.", "reaction_energy_eV": {"r²SCAN+rVV10": -0.93, "rev-vdW-DF2": -0.75, "optB88-vdW": -0.81, "spread": "0.18 eV (19%)"}, "vibrations": "from the clean face and estimated", "notes_on_the_results": {"doubts": ["By r²SCAN+rVV10 at 250 °C its product mostly falls back, so its rate rests on the assumed further step, and would be higher if that is quicker.", "Its product is a neutral HfCH₃Cl₃ with no bond to the face or the layer, which could desorb. That wasn't calculated, so its rate isn't that of anything's staying, and leaves out any escape before that product falls back.", "The search moved inhibitors by up to 2.3 Å across the face, and the energies include that. No barrier to those moves was calculated, so the layer may block more than this shows.", "Other bonds changed too, or an inhibitor was pushed up, and the energies include that."]}}, "log10_rate_of_the_fastest_reaction_per_site_per_second": {"r²SCAN+rVV10": [-3.8, -5.8, -7.1], "rev-vdW-DF2": [-6.0, -7.5, -8.5], "optB88-vdW": [-5.2, -6.9, -8.0], "spread": [2.2, 1.7, 1.4]}}, "Si₃N₄": "It wasn't calculated, since this layer isn't shown to stay at any of these temperatures, by any of the methods."}, "precursor_on_a_layer_with_one_molecule_missing": {"W(110)": {"note": "These take the layer as given, though r²SCAN+rVV10 doesn't show it to stay at 150 or 250 or 350 °C.", "cell": "1.48 nm², with 139 atoms in the slab and its layer, 2×2 k-points and a cutoff of 510 eV", "whole_molecule": {"held_by": "no bond or hydrogen bond, going by distances", "shortest_distances_Å": {"its Hf to an inhibitor's H": 2.87}, "height_of_its_Hf_above_the_undisturbed_layer's_highest_heavy_atom_Å": 3.4, "bader_charge_of_the_bound_molecule_e": -0.07, "binding_energy_eV": {"r²SCAN+rVV10": -0.44, "rev-vdW-DF2": -0.36, "optB88-vdW": -0.53, "spread": "0.17 eV (39%)"}, "vibrations": "estimated", "desorption": {"log10_rate_constant_per_second": {"r²SCAN+rVV10": [12.6, "at once", "at once"], "rev-vdW-DF2": ["at once", "at once", "at once"], "optB88-vdW": [11.5, 12.5, "at once"]}}}, "fastest_reaction_by_r²SCAN+rVV10_at_250_C": {"equation": "HfCl₄ → HfCl₃* + Cl*, where the product has changes beyond this equation (1 of the inhibitors' C–S bonds parted and 1 Hf–C bond formed with an inhibitor's C)", "doubts": ["Its way in between the inhibitors wasn't followed all the way from the gas, and may have a higher point.", "Some of these results are doubtful; see the notes after them."], "sort": "scission of its Hf–Cl bond", "lengths_at_its_top_Å": {"Hf–Cl, parting": 3.68}, "barrier_eV": "Its top lies below the bound state that is given.", "reaction_energy_eV": {"r²SCAN+rVV10": -0.69, "optB88-vdW": -0.61}, "vibrations": "from the clean face and estimated", "log10_prefactor_per_second_at_250_C": 11.3, "notes_on_the_results": {"doubts": ["By r²SCAN+rVV10 at 250 °C its product mostly falls back, so its rate rests on the assumed further step, and would be higher if that is quicker, as when its parts move apart on the metal or one of them desorbs.", "The precursor reacts much more slowly here than on the full layer. That layer's easiest path was tried here too, less the missing molecule, and did worse than there. A real gap has full layer around it, so this doesn't show that it blocks better.", "Its saddle wasn't followed down to the reactants and the products.", "Its product is a neutral HfCH₃Cl₃ with no bond to the face or the layer, which could desorb. That wasn't calculated, so its rate isn't that of anything's staying, and leaves out any escape before that product falls back.", "The search met a form of the layer that lies 0.26 eV below the one that it was given, and its energies count from that.", "The search moved inhibitors by up to 2.3 Å across the face, and the energies include that. No barrier to those moves was calculated, so the layer may block more than this shows.", "Other bonds changed too, or an inhibitor was pushed up, and the energies include that."]}}, "log10_rate_of_the_fastest_reaction_per_site_per_second": {"r²SCAN+rVV10": [-6.7, -8.1, -7.9], "rev-vdW-DF2": [-8.1, -9.2, -9.5], "optB88-vdW": [-7.7, -8.9, -8.6], "spread": [1.4, 1.1, 1.6]}, "other_reactions": [{"equation": "[CH₃S]* + HfCl₄ → Cl* + [CH₃S]HfCl₃, where the inhibitor's group is in square brackets", "doubts": ["Some of these results are doubtful; see the notes after them."], "r²SCAN+rVV10": {"reaction_energy_with_the_by_product_in_the_gas_eV": 0.66}, "notes_on_the_results": {"doubts": ["The precursor reacts much more slowly here than on the full layer. That layer's easiest path was tried here too, less the missing molecule, and did worse than there. A real gap has full layer around it, so this doesn't show that it blocks better.", "The surface without what leaves was built afresh from the undisturbed layer, which gave a lower form than the search's own. No path to that form was searched.", "In DFT its products didn't keep the equation's bonds while they lay together on the surface, so only their energy apart is given.", "The search met a form of the layer that lies 0.26 eV below the one that it was given, and its energies count from that."]}}], "notes_on_the_results": {"doubts": ["The search met a form of the layer that lies 0.26 eV below the one that it was given, and its energies count from that."]}}, "Si₃N₄": "It wasn't calculated, since this layer isn't shown to stay at any of these temperatures, by any of the methods."}, "comparison": {"about": "These are calculated steps on ideal slabs, and no forecast of whether or where a film grows, even where the methods agree. A rule that we built on such steps called 22 of 50 published cases of selective deposition rightly (44%), where always saying “no selectivity” gets 25. What follows comes from the same states as the rates above. The precursor's uptake is how often an empty site gains it for at least a second. Where the bound molecule stays that long, every collision is assumed to count, less any that a calculated saddle before that state turns back. Otherwise it's the collisions times the chance of its likeliest reaction that leaves its central atom there. It has a range where a product can fall back or carry that atom off, or where the whole molecule, if it ignored its neighbours, would fill most sites but leaves within a second, as the further step that uses that state up takes a second or no time. Where r²SCAN+rVV10 has a by-product leave within that second, its calculated exit is the further step, and gives no range. By our own criterion the inhibitor stays where a lone molecule takes the layer's form within 100 s at 100 Pa, and then can't return to the gas within a second. A form that loses an H to a metal, or an acidic one to a bare metallic nitride's N or a metal's adsorbed O (whose hop to the metal is assumed), stays instead unless it's over 0.2 eV uphill in free energy, with that H adsorbed or gone as H₂ at 0.1 Pa, and always where we lack the H's energy. The layer is then taken to be complete, unless heat removes one of its molecules, or takes one over the top of a scission on a metal (other than a β hydrogen's), within a second, which may only thin it, and the precursor then has no rate. Nor has it where a form that wouldn't last crosses such a top, or loses one of two fragments other than H, sooner than it returns to the gas. Otherwise, where no form stays the surface is taken to be clean, though a few molecules may still break there, and where only another form does, whose layer wasn't calculated, the precursor has no rate. A layer is full by our own cut-off on what a further molecule gains, and a missing molecule's site is as it was before the inhibitor came. Further bonds, cross-links and reactions of a molecule's leftover ligands are left out, and only a few sorts of loss were searched. A form that has given off a by-product is assumed not to return, though on a hydroxylated oxide it might, by taking a neighbouring OH's proton.", "the_inhibitor's_fate": {"W(110)": {"r²SCAN+rVV10": ["thins or decomposes", "thins or decomposes", "thins or decomposes"], "rev-vdW-DF2": ["thins or decomposes", "thins or decomposes", "thins or decomposes"], "optB88-vdW": ["thins or decomposes", "thins or decomposes", "thins or decomposes"]}, "Si₃N₄": {"r²SCAN+rVV10": ["reacts too slowly to stay", "reacts too slowly to stay", "reacts too slowly to stay"], "rev-vdW-DF2": ["reacts too slowly to stay", "reacts too slowly to stay", "reacts too slowly to stay"], "optB88-vdW": ["reacts too slowly to stay", "reacts too slowly to stay", "reacts too slowly to stay"], "HSE06-D3(BJ)": ["reacts too slowly to stay", "reacts too slowly to stay", "reacts too slowly to stay"], "ωB97M-V": ["reacts too slowly to stay", "reacts too slowly to stay", "reacts too slowly to stay"]}}, "log10_of_the_precursor's_uptake_on_W(110)_over_that_on_Si₃N₄": {"without the inhibitor": {"r²SCAN+rVV10": [0.0, 0.0, 0.0], "rev-vdW-DF2": [0.0, 0.0, 0.0], "optB88-vdW": [0.0, 0.0, 0.0], "spread": [0.0, 0.0, 0.0]}}, "at_250_C": {"the inhibitor": "By r²SCAN+rVV10, on W(110) the inhibitor thins or decomposes, and on Si₃N₄ it reacts too slowly to stay. On W(110) heat breaks up a better-held molecule of the layer in very roughly 10^-6 s (CH₃S* → CH₃* + S*, +0.1 eV), though its fragments may rejoin. What that leaves can differ from the calculated gap.", "without the inhibitor": "By r²SCAN+rVV10, on W(110) the precursor binds by 3.1 eV and stays, and is assumed to be taken up at every collision, which is an upper limit, as any barrier on its way in is left out. On Si₃N₄ the precursor binds by 2.1 eV and stays, and is assumed to be taken up at every collision, which is an upper limit, as any barrier on its way in is left out. Its calculated uptake is within tenfold on the two by all 3 methods. It's over 1 s⁻¹ on both by all 3 methods."}}}